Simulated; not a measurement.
{"molecule": "V(NtBu)Cl3", "what": "How (tert-butylimido)trichlorovanadium ionises, takes up an electron and breaks into ions, in the gas", "formula": "C4H9Cl3NV", "ligands": {"NtBu": "tert-butylimido"}, "about": "Each species is calculated as one molecule in vacuum, in its lowest form found. Molecules are chosen to fill series, and some have never been made.", "series": ["The ions of M(NtBu)Cl3, in the gas", "The ions of V(NtBu)X3, in the gas", "Ions by the loss of NtBu from M(NtBu)Cl3, in the gas", "Ions by the loss of NtBu from V(NtBu)X3, in the gas", "Ions by the loss of Cl from M(NtBu)Cl3, in the gas", "Ions by the loss of X from V(NtBu)X3, in the gas"], "method": {"program": "PySCF 2.15.1, with density fitting. Our own code converges most of its orbitals, by direct minimisation, moves the atoms, and does some of its sums in a faster order.", "structures": "Relaxed in ωB97X-D3(BJ) and def2-TZVP (def2-SVP on C and H past 12 atoms), with core potentials beyond Kr, and with diffuse s and p functions for an anion. Differences of its forces gave the harmonic vibrations. Hirshfeld's charges and spins rest on spherical, spin-restricted Hartree–Fock atoms in their ground configurations, with fractional fillings.", "search": "A neutral's shapes, conformers and spins were searched with the learned potential OrbMol-v2, and then with DFT. Each ion was relaxed in its likely spins, first in def2-SVP, from the neutral's structure, from forms that the potential proposed and, with up to 8 atoms, from stretched and bent ones. It's the lowest form that any start reached, even if its bonds changed. Other isomers weren't searched for, and may lie lower.", "energies": "Differences of single points on those structures, with all electrons and scalar relativity (X2C), in x2c-TZVPPall with diffuse s, p and d functions (on H, x2c-TZVPall with a diffuse s). Each electronic state is the lowest found in ωB97X-D3(BJ), and the other methods start from it. Open shells are unrestricted, and so is a singlet where that was found to lower it. The main method is ωB97M-V, whose VV10 term is added after convergence, and B2GP-PLYP is a double hybrid. Each species has the spin that is lowest in ωB97M-V, unless all three other functionals put another lower. PBE0, and r²SCAN more so, tend to spread a hole or an extra electron too widely, which makes such ions too stable. An anion counts only if it holds its electron, in ωB97M-V and at its own structure, since the energy of one that doesn't depends on the basis.", "shared_terms": "Every method's value includes the same spin–orbit shift, from two-component X2C with Boettger's screening, in a split-valence basis, with 30% exact and 70% non-collinear Slater exchange, whose spin part is scaled where a transition metal's spin would otherwise change. In tests that scaling itself lowered a state by up to 0.14 eV (2% of an ionisation energy), and which states had it isn't recorded. The shift can also miss much of a degenerate level's lowering, which matters most in small radicals of heavy metals. Adiabatic values and thresholds are for 0 K, with the same unscaled zero-point energies. Vertical ones have none. An affinity is positive where the anion lies below the neutral.", "neutrals_whose_search_was_refined_in_PBE0-D3(BJ)_in_dft": ["V(NtBu)Cl3", "VCl3", "V(NtBu)Cl2"]}, "checks_against_measurements": ["On 24 measured vertical ionisation energies of transition metals' compounds (d⁰ and d¹⁰ halides and oxides, metallocenes and two carbonyls), ωB97M-V is off by a mean of 0.22 eV (2.3%), which passes the limit of 5% that was set beforehand, as do its trends. It had no case like this one, so this counts as unchecked.", "On 23 measured adiabatic ionisation energies of transition metals' compounds (small oxides, carbonyls, Cp compounds and three monofluorides), ωB97M-V is off by a mean of 0.22 eV (2.9%), which passes the limit of 5% that was set beforehand, as do its trends. It had no case like this one, so this counts as unchecked.", "On 36 measured adiabatic electron affinities of transition metals' compounds (mostly oxides and carbonyls, with only two halides), ωB97M-V is off by a mean of 0.20 eV (9.8%), which passes the limit of 12% that was set beforehand, as do its trends. It had no case like this one, so this counts as unchecked.", "On 14 measured vertical detachment energies (two thirds of them of metal halides' closed-shell anions), ωB97M-V is off by a mean of 0.13 eV (2.7%), but that is too few to judge. It gave no value for 1 more. Its mean signed error is -2.0%, and its largest is 0.22 eV. Its differences between related molecules are 17% off, and 5 of the 5 that are clearly not zero have the right sign. The other methods' mean errors are PBE0-D3(BJ) 11.1% on 14, r²SCAN-D4 15.0% on 14, B2GP-PLYP-D3(BJ) 5.4% on 14, CCSD(T) 1.2% on 14.", "On 16 measured thresholds of dissociative ionisation (of halomethanes, three hydrides and three carbonyls), ωB97M-V is off by a mean of 0.25 eV (2.1%), which passes the limit of 3% that was set beforehand, as do its trends. It had no case like this one, so this counts as unchecked.", "Vertical affinities and the other thresholds have no check of their own."], "check_of_the_search": "120 of these molecules, of up to 25 atoms, were drawn at random and calculated again from other starts, with twice the search. Of 63 main-group ones, 59 kept their ionisation energies and adiabatic affinity within 0.05 eV (about 0.5% of an ionisation energy), and in 1 a value changed by over 0.2 eV or only one search found the ion. Of 57 with a transition metal, 54 kept their ionisation energies and adiabatic affinity within 0.05 eV (about 0.5% of an ionisation energy), and in none a value changed by over 0.2 eV or only one search found the ion.", "check_in_a_second_code": "Psi4 1.11 repeated ωB97M-V's single points for 56 small molecules drawn at random, from its own first guess and with no search for the electronic state. Of 99 adiabatic ionisation energies and affinities, 88 agree within 0.02 eV (about 0.2% of an ionisation energy, or 1% of an affinity), and 9 differ by over 0.1 eV. In 8 of those Psi4's total energies are the higher, as they would be if it stopped in a higher state. The median difference is 0.3 meV. ", "doubts": ["Some of these results are doubtful; see the notes after them."], "ionisation": {"vertical_ionisation_energy": {"eV": {"ωB97M-V": 10.22, "PBE0-D3(BJ)": 9.88, "r²SCAN-D4": 9.6, "B2GP-PLYP-D3(BJ)": 11.25}, "agreement": "They agree on its sign, and span 1.65 eV (16% of ωB97M-V's).", "of_which_eV": {"spin–orbit": -0.01}}, "adiabatic_ionisation_energy": {"eV": {"ωB97M-V": 9.71, "PBE0-D3(BJ)": 9.42, "r²SCAN-D4": 9.16, "B2GP-PLYP-D3(BJ)": 9.88}, "agreement": "They agree on its sign, and span 0.72 eV (7% of ωB97M-V's).", "of_which_eV": {"zero-point": -0.05, "spin–orbit": 0.0}}, "the_ion's_relaxation_from_the_neutral's_structure_in_ωB97M-V_eV": -0.46, "the_orbital_that_is_emptied_in_ωB97M-V": {"percent_on": {"Cl 3p": 37, "N 2p": 35, "V 3d": 14, "C 2p": 11}, "rms_radius_Å": 2.1, "without_that_electron_it_is_a": "doublet"}}, "attachment": {"vertical_electron_affinity": {"eV": {"ωB97M-V": 2.43, "PBE0-D3(BJ)": 2.22, "r²SCAN-D4": 1.83, "B2GP-PLYP-D3(BJ)": 1.34}, "agreement": "They agree on its sign, and span 1.09 eV (45% of ωB97M-V's).", "of_which_eV": {"spin–orbit": 0.0}}, "adiabatic_electron_affinity": {"eV": {"ωB97M-V": 3.06, "PBE0-D3(BJ)": 2.79, "r²SCAN-D4": 2.43, "B2GP-PLYP-D3(BJ)": 1.51}, "agreement": "They agree on its sign, and span 1.55 eV (51% of ωB97M-V's).", "of_which_eV": {"zero-point": 0.05, "spin–orbit": 0.0}}, "anion's_vertical_detachment_energy": {"eV": {"ωB97M-V": 3.57, "PBE0-D3(BJ)": 3.3, "r²SCAN-D4": 2.84, "B2GP-PLYP-D3(BJ)": 1.89}, "agreement": "They agree on its sign, and span 1.68 eV (47% of ωB97M-V's).", "of_which_eV": {"spin–orbit": 0.0}}, "the_ion's_relaxation_from_the_neutral's_structure_in_ωB97M-V_eV": -0.58, "the_extra_electron's_orbital_in_the_relaxed_anion_in_ωB97M-V": {"percent_on": {"V 3d": 75, "Cl 3p": 19}, "rms_radius_Å": 1.3, "without_that_electron_it_is_a": "singlet"}}, "breaking": {"a_threshold_is": "The least energy that an electron has to bring, for two parts at rest in their lowest forms. An ion can appear later than that, since no barrier or rate of breaking is calculated, and attachment happens only at the molecule's resonances, which aren't calculated either. A negative threshold means that the step gives out energy. To break a bond into neutrals or an ion pair, an electron usually has to excite the molecule first, which can take several eV more than the energy given. Only the breaks that are listed were calculated, and another, such as one within a ligand or the loss of H2 or HX, may need less.", "breaks": [{"parts": [{"species": "VCl3", "name": "vanadium trichloride", "spins": {"VCl3": "triplet"}, "notes": ["Its ions weren't calculated here."]}, {"species": "NtBu", "name": "tert-butylnitrene", "spins": {"NtBu": "triplet", "NtBu⁺": "doublet", "NtBu⁻": "doublet"}, "in_ωB97M-V_eV": {"adiabatic ionisation energy, to NtBu⁺ (rearranged)": 6.0, "adiabatic electron affinity": 0.28}, "notes": ["NtBu⁺ has 1 stretched or broken C–C bond (2.60 Å) and 1 new C–N contact at a bonding distance (1.42 Å)."]}], "thresholds": [{"bond dissociation energy at 0 K": "V(NtBu)Cl3 → VCl3 + NtBu", "eV": {"ωB97M-V": 3.45, "PBE0-D3(BJ)": 3.62, "r²SCAN-D4": 4.21, "B2GP-PLYP-D3(BJ)": 5.24}, "agreement": "They agree on its sign, and span 1.79 eV (52% of ωB97M-V's).", "of_which_eV": {"zero-point": -0.14, "spin–orbit": 0.0}}, {"dissociative ionisation": "e⁻ + V(NtBu)Cl3 → VCl3 + NtBu⁺ (rearranged) + 2 e⁻", "eV": {"ωB97M-V": 9.45, "PBE0-D3(BJ)": 9.55, "r²SCAN-D4": 10.11, "B2GP-PLYP-D3(BJ)": 11.24}, "agreement": "They agree on its sign, and span 1.79 eV (19% of ωB97M-V's).", "of_which_eV": {"zero-point": -0.14, "spin–orbit": 0.0}, "dissociation_energy_of_V(NtBu)Cl3⁺_into_these_in_ωB97M-V_eV": -0.26}, {"dissociative attachment": "e⁻ + V(NtBu)Cl3 → VCl3 + NtBu⁻", "eV": {"ωB97M-V": 3.17, "PBE0-D3(BJ)": 3.42, "r²SCAN-D4": 3.92, "B2GP-PLYP-D3(BJ)": 4.99}, "agreement": "They agree on its sign, and span 1.82 eV (57% of ωB97M-V's).", "of_which_eV": {"zero-point": -0.22, "spin–orbit": 0.0}, "dissociation_energy_of_V(NtBu)Cl3⁻_into_these_in_ωB97M-V_eV": 6.23}]}, {"parts": [{"species": "V(NtBu)Cl2", "name": "(tert-butylimido)dichlorovanadium", "spins": {"V(NtBu)Cl2": "doublet", "V(NtBu)Cl2⁺": "singlet", "V(NtBu)Cl2⁻": "triplet"}, "in_ωB97M-V_eV": {"adiabatic ionisation energy": 8.71, "adiabatic electron affinity": 2.41}}, {"species": "Cl", "name": "chlorine atom", "spins": {"Cl": "doublet", "Cl⁺": "triplet", "Cl⁻": "singlet"}, "in_ωB97M-V_eV": {"adiabatic ionisation energy": 12.99, "adiabatic electron affinity": 3.59}}], "thresholds": [{"bond dissociation energy at 0 K": "V(NtBu)Cl3 → V(NtBu)Cl2 + Cl", "eV": {"ωB97M-V": 3.27, "PBE0-D3(BJ)": 3.43, "r²SCAN-D4": 3.82, "B2GP-PLYP-D3(BJ)": 4.82}, "agreement": "They agree on its sign, and span 1.55 eV (47% of ωB97M-V's).", "of_which_eV": {"zero-point": -0.06, "spin–orbit": -0.04}}, {"dissociative ionisation": "e⁻ + V(NtBu)Cl3 → V(NtBu)Cl2⁺ + Cl + 2 e⁻", "eV": {"ωB97M-V": 11.98, "PBE0-D3(BJ)": 11.96, "r²SCAN-D4": 12.05, "B2GP-PLYP-D3(BJ)": 12.03}, "agreement": "They agree on its sign, and span 0.09 eV (1% of ωB97M-V's).", "of_which_eV": {"zero-point": -0.04, "spin–orbit": -0.04}, "dissociation_energy_of_V(NtBu)Cl3⁺_into_these_in_ωB97M-V_eV": 2.26}, {"dissociative ionisation": "e⁻ + V(NtBu)Cl3 → V(NtBu)Cl2 + Cl⁺ + 2 e⁻", "eV": {"ωB97M-V": 16.26, "PBE0-D3(BJ)": 16.41, "r²SCAN-D4": 16.85, "B2GP-PLYP-D3(BJ)": 17.71}, "agreement": "They agree on its sign, and span 1.45 eV (9% of ωB97M-V's).", "of_which_eV": {"zero-point": -0.06, "spin–orbit": -0.01}, "dissociation_energy_of_V(NtBu)Cl3⁺_into_these_in_ωB97M-V_eV": 6.54}, {"dissociative attachment": "e⁻ + V(NtBu)Cl3 → V(NtBu)Cl2⁻ + Cl", "eV": {"ωB97M-V": 0.86, "PBE0-D3(BJ)": 1.15, "r²SCAN-D4": 1.77, "B2GP-PLYP-D3(BJ)": 2.33}, "agreement": "They agree on its sign, and span 1.47 eV (171% of ωB97M-V's).", "of_which_eV": {"zero-point": -0.11, "spin–orbit": -0.04}, "dissociation_energy_of_V(NtBu)Cl3⁻_into_these_in_ωB97M-V_eV": 3.92}, {"dissociative attachment": "e⁻ + V(NtBu)Cl3 → V(NtBu)Cl2 + Cl⁻", "eV": {"ωB97M-V": -0.32, "PBE0-D3(BJ)": -0.09, "r²SCAN-D4": 0.25, "B2GP-PLYP-D3(BJ)": 1.31}, "agreement": "They disagree on its sign, and span 1.63 eV (509% of ωB97M-V's).", "of_which_eV": {"zero-point": -0.06, "spin–orbit": 0.0}, "dissociation_energy_of_V(NtBu)Cl3⁻_into_these_in_ωB97M-V_eV": 2.75}, {"ion pair": "e⁻ + V(NtBu)Cl3 → V(NtBu)Cl2⁺ + Cl⁻ + e⁻", "eV": {"ωB97M-V": 8.39, "PBE0-D3(BJ)": 8.44, "r²SCAN-D4": 8.47, "B2GP-PLYP-D3(BJ)": 8.52}, "agreement": "They agree on its sign, and span 0.13 eV (2% of ωB97M-V's).", "of_which_eV": {"zero-point": -0.04, "spin–orbit": 0.0}}]}], "notes": ["Some or all of the channels that give an ion of VCl3 are missing here, and they may need much less than those given.", "In ωB97M-V the form found of V(NtBu)Cl3⁺ lies 0.26 eV above VCl3 and NtBu⁺ (rearranged), so it's at best metastable, and a loose complex of those would be lower."]}, "structures": [{"species": "V(NtBu)Cl3", "spin": "singlet", "in_ωB97X-D3(BJ)": {"parts": [{"part": "V", "count": 1, "Hirshfeld_charge_e": 0.37}, {"part": "NtBu", "count": 1, "distances_Å": {"V–N": 1.568}, "Hirshfeld_charge_e": 0.06}, {"part": "Cl", "count": 3, "distances_Å": {"V–Cl": 2.153}, "Hirshfeld_charge_e": -0.14}], "angles_degrees": {"Cl–V–Cl": [113], "Cl–V–N": [106]}, "zero_point_energy_eV": 3.597, "atoms_Å": "V 0.000 0.000 0.000; C -1.548 -3.359 0.721; C -2.137 -1.950 0.855; C -3.338 -1.749 -0.076; C -2.490 -1.621 2.311; N -1.112 -1.014 0.441; H -2.300 -4.103 1.024; H -0.662 -3.472 1.363; H -1.252 -3.559 -0.319; H -3.057 -1.946 -1.121; H -3.716 -0.718 -0.006; H -4.146 -2.441 0.209; H -2.870 -0.592 2.396; H -3.266 -2.315 2.668; H -1.605 -1.719 2.956; Cl 0.453 1.168 1.751; Cl -0.867 1.170 -1.586; Cl 1.662 -1.200 -0.656"}}, {"species": "V(NtBu)Cl3⁺", "spin": "doublet", "⟨S²⟩_in_ωB97M-V": 0.78, "starts_relaxed": {"by the learned potential": 24, "by DFT": 3}, "in_ωB97X-D3(BJ)": {"parts": [{"part": "V", "count": 1, "Hirshfeld_charge_e": 0.44, "Hirshfeld_spin": -0.03}, {"part": "NtBu", "count": 1, "distances_Å": {"V–N": 1.678}, "Hirshfeld_charge_e": 0.44, "Hirshfeld_spin": 0.84}, {"part": "Cl", "count": 1, "distances_Å": {"V–Cl": 2.093}, "Hirshfeld_charge_e": 0.01, "Hirshfeld_spin": -0.02}, {"part": "Cl", "count": 1, "distances_Å": {"V–Cl": 2.076}, "Hirshfeld_charge_e": 0.07, "Hirshfeld_spin": 0.13}, {"part": "Cl", "count": 1, "distances_Å": {"V–Cl": 2.082}, "Hirshfeld_charge_e": 0.04, "Hirshfeld_spin": 0.07}], "angles_degrees": {"Cl–V–Cl": [111, 112, 117], "Cl–V–N": [104, 106, 107]}, "zero_point_energy_eV": 3.545, "atoms_Å": "V 0.000 0.000 0.000; C -1.642 -3.485 0.689; C -2.085 -2.036 0.955; C -3.315 -1.665 0.019; C -2.438 -1.750 2.424; N -1.114 -1.146 0.511; H -2.462 -4.160 0.971; H -0.760 -3.728 1.299; H -1.402 -3.640 -0.373; H -3.064 -1.833 -1.036; H -3.629 -0.626 0.182; H -4.118 -2.351 0.327; H -2.727 -0.699 2.567; H -3.279 -2.394 2.716; H -1.578 -1.979 3.071; Cl 0.006 1.523 1.436; Cl -0.734 0.652 -1.830; Cl 1.835 -0.982 -0.030"}}, {"species": "V(NtBu)Cl3⁻", "spin": "doublet", "⟨S²⟩_in_ωB97M-V": 0.78, "starts_relaxed": {"by the learned potential": 24, "by DFT": 3}, "in_ωB97X-D3(BJ)": {"parts": [{"part": "V", "count": 1, "Hirshfeld_charge_e": 0.28, "Hirshfeld_spin": 1.05}, {"part": "NtBu", "count": 1, "distances_Å": {"V–N": 1.615}, "Hirshfeld_charge_e": -0.28, "Hirshfeld_spin": -0.16}, {"part": "Cl", "count": 3, "distances_Å": {"V–Cl": 2.279}, "Hirshfeld_charge_e": -0.33, "Hirshfeld_spin": 0.05}], "angles_degrees": {"Cl–V–Cl": [101, 111, 115], "Cl–V–N": [103, 108, 116]}, "zero_point_energy_eV": 3.551, "atoms_Å": "V 0.000 0.000 0.000; C 3.163 -1.470 -1.931; C 2.836 -0.755 -0.612; C 3.465 0.647 -0.589; C 3.324 -1.581 0.588; N 1.406 -0.614 -0.505; H 2.793 -0.881 -2.785; H 2.676 -2.458 -1.960; H 4.252 -1.608 -2.042; H 3.213 1.153 0.356; H 4.563 0.587 -0.686; H 3.062 1.257 -1.411; H 2.872 -2.585 0.568; H 3.021 -1.089 1.525; H 4.423 -1.684 0.570; Cl 0.397 0.456 2.197; Cl -1.828 -1.334 -0.249; Cl -0.206 2.103 -0.851"}}], "notes_on_the_results": {"doubts": ["The double hybrid lies 1.13 eV outside the other functionals' range for e⁻ + V(NtBu)Cl3 → VCl3 + NtBu⁺ (rearranged) + 2 e⁻ (and over 0.6 eV for the adiabatic electron affinity, the anion's vertical detachment energy, the vertical ionisation energy and 5 more thresholds). Either side may be wrong, as where one determinant describes a species badly.", "In the reference determinant of B2GP-PLYP-D3(BJ), V(NtBu)Cl3⁻ is a mixture of spins (⟨S²⟩ is 1.12, against 0.75 for a pure doublet), which makes B2GP-PLYP-D3(BJ) less sure.", "In the reference determinant of B2GP-PLYP-D3(BJ), V(NtBu)Cl2 is a mixture of spins (⟨S²⟩ is 1.23, against 0.75 for a pure doublet), which makes B2GP-PLYP-D3(BJ) less sure.", "In the reference determinant of B2GP-PLYP-D3(BJ), V(NtBu)Cl3⁺ at the neutral's structure is a mixture of spins (⟨S²⟩ is 1.23, against 0.75 for a pure doublet), which makes B2GP-PLYP-D3(BJ) less sure."]}, "run_times": ["ωB97X-D3(BJ) relaxations of a neutral species, with its vibrations, and its single points in four functionals and with spin–orbit coupling, and its ions at that structure, its Hartree–Fock orbitals and its dipole in small fields, in PySCF, 2 runs (17 to 18 atoms): 2,056 to 2,153 s each on 8 vCPUs (Intel Xeon).", "search over the ions' shapes, conformers and spins, with the learned potential OrbMol-v2, 3 runs (14 to 18 atoms): 65 to 147 s each on 4 vCPUs (AMD EPYC).", "ωB97X-D3(BJ) relaxations of a cation, with its vibrations, and its single points in four functionals and with spin–orbit coupling, in PySCF, 2 runs (17 to 18 atoms): 1,249 to 3,076 s each on 8 vCPUs (AMD EPYC).", "ωB97X-D3(BJ) relaxations of an anion, with its vibrations, and its single points in four functionals and with spin–orbit coupling, in PySCF, 2 runs (17 to 18 atoms): 1,876 to 3,999 s each on 8 vCPUs (AMD EPYC).", "ωB97X-D3(BJ) relaxations of a neutral species, with its vibrations, and its single points in four functionals and with spin–orbit coupling, in PySCF (4 atoms): 409 s on 4 vCPUs (Intel Xeon).", "search over shapes, conformers and spins, with the learned potential OrbMol-v2 (14 atoms): 24 s on 4 vCPUs (AMD EPYC).", "ωB97X-D3(BJ) relaxations of a neutral species, with its vibrations, and its single points in four functionals and with spin–orbit coupling, and its ions at that structure, its Hartree–Fock orbitals and its dipole in small fields, in PySCF, 2 runs (1 to 14 atoms): 20 to 732 s each on 4 vCPUs (AMD EPYC).", "ωB97X-D3(BJ) relaxations of a cation, with its vibrations, and its single points in four functionals and with spin–orbit coupling, in PySCF, 2 runs (1 to 14 atoms): 14 to 588 s each on 4 vCPUs (AMD EPYC).", "ωB97X-D3(BJ) relaxations of an anion, with its vibrations, and its single points in four functionals and with spin–orbit coupling, in PySCF, 2 runs (1 to 14 atoms): 13 to 656 s each on 4 vCPUs (AMD EPYC)."]}